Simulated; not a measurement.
{"formula": "Ba5Bi3", "space_group": "P6_3/mcm", "property": "effective masses", "method": {"name": "r²SCAN+rVV10 without spin–orbit coupling or phonons, as the bare bands' conductivity masses, averaged over each edge's carriers at 300 K", "program": "The DFT code and BoltzTraP2 26.3.1", "known_error": "We have no test on magnets, whose masses depend strongly on the functional."}, "notes": ["A carrier's mass is the harmonic mean over directions.", "The distance to the next band is the least at one k-point, among the states within 0.1 eV of the edge.", "The masses are averaged over magnetic domains.", "The moments are held in their order, which a real crystal may have lost at 300 K. Another order, even of nearly the same energy, can halve or double a heavy mass.", "The remaining notes are on the crystal's structure and ground state.", "The ground state's band edges weren't searched for again with spin–orbit coupling, so its gap with that may be too wide. The ground state's two gaps alone don't show whether spin–orbit coupling has inverted the bands.", "Without spin–orbit coupling, the gap in r²SCAN+rVV10 of a compound of Pb, Bi or Po can be far wider than the real one, as it is in PbTe and Bi₂Te₃.", "With spin–orbit coupling a gap in r²SCAN+rVV10 is usually too narrow, unless the bands are inverted, so it needn't be nearer the real one than the gap without.", "r²SCAN+rVV10 can choose the wrong magnetic order, or give one to a crystal that really has none."], "caution": "Some of these results are doubtful; see the notes after them.", "structure": {"cell": {"a": 10.196, "c": 7.844}, "sites": [["Ba", "4d", "1/3", "2/3", 0], ["Ba", "6g", 0.2548, 0, 0.25], ["Bi", "6g", 0.6092, 0, 0.25]], "relaxed_in": "r²SCAN+rVV10", "starting_structure": "a calculated one from the Materials Project"}, "values": {"electron_mass_mₑ": 0.6, "electron_masses_by_direction_mₑ": {"in the ab plane": 0.87, "along c": 0.37}, "electron_density_of_states_mass_mₑ": 0.81, "effective_density_of_conduction_states_at_300_K_per_cm3": 1.8e+19, "distance_to_the_next_conduction_band_of_its_spin_eV": 0.0, "hole_mass_mₑ": 2.0, "hole_masses_by_direction_mₑ": {"in the ab plane": 1.6, "along c": 4.1}, "hole_density_of_states_mass_mₑ": 1.9, "effective_density_of_valence_states_at_300_K_per_cm3": 6.6e+19, "distance_to_the_next_valence_band_of_its_spin_eV": 0.01}, "ground_state": {"method": "r²SCAN+rVV10", "program": "dft", "energy_above_hull_meV_per_atom": 0, "magnetic_order": "antiferromagnetic"}, "notes_on_the_results": {"notes": ["Spin–orbit coupling, which is left out, takes much of r²SCAN+rVV10's gap, so the real masses may be far from these, and even several times lighter.", "The magnetic cell is twice as large as the crystal's primitive cell. That folds the bands, so the next band can be the same one, brought from another wavevector.", "The remaining notes are on the crystal's structure and ground state.", "Each spin is spread over several atoms or lies between them. The spin density's absolute value adds up to 0.88 μB per formula unit, and the moments within atomic spheres, without their signs, to 0.10. The state that counts as parallel spins has a net moment of 1.00 μB per formula unit."]}, "run_times": {"this_property": ["r²SCAN+rVV10 single point with band energies, 6 runs (32 atoms, 48 k-points, spin-polarised): from 1.8 min (bands at 12 k-points) to 40 min (bands at 320 k-points) on 16 vCPUs (Intel Xeon), summing to 1.9 h.", "BoltzTraP2, band interpolation and Boltzmann transport (32 atoms, 18 bands, 454 irreducible k-points): 10 s on 16 vCPUs (AMD EPYC).", "Together these used 31 vCPU-hours."]}}